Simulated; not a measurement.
{"formula": "FeCo7", "space_group": "R-3m", "property": "relaxed structure and formation energy", "method": {"name": "r²SCAN", "program": "dft", "known_error": "On magnetic metals in our tests, it missed measured formation enthalpies by 0.08 eV per atom and volumes by 2% on average. Its competing phases and elements may have used any of our builds. Put on one zero, their energies agreed within 0.13 meV per atom in nine of ten, but about one magnetic run in fifty ended in another state."}, "notes": ["A learned potential took the relaxation's first steps, and DFT finished it. No distortion of lower symmetry was looked for, except any that an order of spins or orbitals brings, so the crystal may be unstable against one.", "The hull is built from a list of measured and predicted phases of these elements, in the same method. Most of those were relaxed by a learned potential and then loosely by DFT, which in a few left the potential's cell as it was.", "In our tests the cohesive energies of 22 transition metals missed by 0.4 eV per atom on average, and a compound carries its elements' errors in proportion.", "The states at the Fermi level are averaged over about 0.1 eV.", "A label such as Co1 counts that element's sites, in the structure's order.", "The formation energy is relative to ferromagnetic bcc Fe and ferromagnetic fcc Co (lower in r²SCAN than its usual form).", "r²SCAN puts the magnetic metals Cr, Fe and Co too low in energy beside many of their compounds, so one that has been made can seem unstable, most of all where that element is among its competing phases. In our tests, the formation energies of CoSb, Co₂P, Zr₂Co, HfCo₂, FeGe, FeSi and Cr₃Si lay about 0.1 to 0.2 eV per atom above measured ones, but those of Pt's alloys with Cr or Fe (CrPt₃, FePt, FePt₃ and Fe₃Pt) lay about as far below.", "r²SCAN can give a metal moments that are too large, or that the real one lacks, and can choose the wrong order."], "values": {"formation_energy_eV_per_atom": -0.048, "energy_above_hull_meV_per_atom": 7, "cohesive_energy_eV_per_atom": 4.77, "band_gap_eV": 0.0, "states_at_fermi_level_per_eV_per_atom": 0.85, "unenhanced_sommerfeld_coefficient_mJ_per_K2_per_mol_of_atoms": 2.01, "density_g_per_cm3": 8.79, "volume_Å3_per_atom": 11.06, "magnetic_order": "ferromagnetic", "kind_of_order_is_decided_in_this_method": true, "net_moment_μB_per_formula_unit": 16.25, "dimensions_of_bonding": 3, "is_polar": false, "nearest_neighbours_Å": {"Co–Co": 2.42, "Fe–Co": 2.42}, "neighbours": {"Fe": "14 Co (2 at 2.42, 6 at 2.43 and 6 at 2.82 Å)", "Co1": "14 Co (6 at 2.43, 2 at 2.44 and 6 at 2.80 Å)", "Co2": "13 Co (7 at 2.42 to 2.43 and 6 at 2.80 to 2.82 Å) and 1 Fe at 2.42 Å", "Co3": "11 Co (8 at 2.42 to 2.45 and 3 at 2.80 Å) and 3 Fe at 2.82 Å", "Co4": "3 Fe at 2.43 Å and 11 Co (4 at 2.44, 1 at 2.45 and 6 at 2.80 Å)"}, "shortest_distances_of_other_pairs_Å": {"Fe–Fe": 3.97}, "lowest_mixture_of_other_formulas": [{"formula": "Co", "share_of_atoms": 0.708}, {"formula": "Fe3Co4", "space_group": "I4/mmm", "share_of_atoms": 0.292, "formation_energy_eV_per_atom": -0.189, "structure_is_from": "Alexandria"}], "energy_above_that_mixture_meV_per_atom": 7}, "structure": {"cell": {"a": 3.968, "c": 19.472}, "sites": [["Fe", "3a", 0, 0, 0], ["Co", "3b", 0, 0, 0.5], ["Co", "6c", 0, 0, 0.1244], ["Co", "6c", 0, 0, 0.249], ["Co", "6c", 0, 0, 0.3748]], "relaxed_in": "r²SCAN", "before_relaxation": {"source": "a calculated one from the Alexandria database", "space_group": "R-3m", "cell": {"a": 3.978, "c": 19.525}, "sites": [["Fe", "3a", 0, 0, 0], ["Co", "3b", 0, 0, 0.5], ["Co", "6c", 0, 0, 0.1211], ["Co", "6c", 0, 0, 0.2453], ["Co", "6c", 0, 0, 0.3733]]}}, "notes_on_the_results": {"notes": ["Another structure of this formula, one from Alexandria in space group Fm-3m, lies 37 meV per atom above the crystal."]}, "run_times": {"relaxation_and_ground_state": ["The learned potential PET-OMat, first guess at the structure, which DFT may not use (8 atoms): 8 s on 4 vCPUs (AMD EPYC).", "r²SCAN single point, 19 runs (8 atoms): from 10 s (108 k-points, spin-polarised) to 61 s (500 k-points, spin-polarised, light settings) on 4 vCPUs (Intel Xeon), summing to 8.2 min.", "r²SCAN single point, 21 runs (spin-polarised): from 7 s (8 atoms, 1,323 k-points) to 3.2 min (32 atoms, 280 k-points) on 16 vCPUs, summing to 10 min.", "r²SCAN relaxation, 6 runs (spin-polarised): from 16 s (8 atoms, 500 k-points, 2 steps) to 2.2 min (32 atoms, 120 k-points, 8 steps) on 16 vCPUs, summing to 3.7 min.", "r²SCAN single point with band energies (8 atoms, 1,323 k-points, bands at 266 k-points, spin-polarised): 30 s on 16 vCPUs (Intel Xeon).", "Together these used 4.4 vCPU-hours."]}}